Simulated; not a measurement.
{"formula": "LaRhAuGa2", "space_group": "P4/nmm", "property": "electric field gradients and quadrupole couplings", "method": {"name": "r²SCAN", "program": "dft", "known_error": "In our tests on 74 crystals, 83 quadrupole couplings of various elements lay typically 10% from the measured ones, and within 25% four times in five, though small ones can be far off."}, "notes": ["Spin–orbit coupling is left out, which can move the gradients at and beside Au. In our tests it moved some heavy elements' by next to nothing, and Bi's in Bi₂Se₃ by over half."], "caution": "Some of these results are doubtful; see the notes after them.", "structure": {"origin_choice": 2, "cell": {"a": 4.434, "c": 10.139}, "sites": [["La", "2c", 0.25, 0.25, 0.2539], ["Rh", "2c", 0.25, 0.25, 0.6155], ["Au", "2a", 0.75, 0.25, 0], ["Ga", "2b", 0.75, 0.25, 0.5], ["Ga", "2c", 0.25, 0.25, 0.8571]], "relaxed_in": "r²SCAN", "starting_structure": "a calculated one from the Open Quantum Materials Database"}, "values": {"sites": null}, "ground_state": {"method": "r²SCAN", "program": "dft", "energy_above_hull_meV_per_atom": 45, "magnetic_order": "none"}, "notes_on_the_results": {"notes": ["The gradients are for atoms at rest. Vzz is the tensor's principal value of largest size, in 10²¹ V/m², and η its asymmetry. C_Q is the size of eQVzz/h, for ¹⁹⁷Au, which has spin 3/2 and Q = +547 mb (Stone, IAEA, INDC(NDS)-0833, 2021). A site's number counts its element's sites in the structure's order. None is given as a value, since a gradient at Au didn't settle.", "The gradient at Au didn't settle, since its Vzz of about −0.79 changes by 0.29 on a coarser mesh of k-points.", "Vzz at other sites: La +2.88, Rh −2.61, Ga1 +0.99, Ga2 −2.63.", "At another element's site that isn't called unsure, a coarser mesh of k-points may change the gradient by up to a quarter, or by 0.04 × 10²¹ V/m² where it is small."]}, "run_times": {"this_property": ["r²SCAN single point with electric field gradients, 2 runs (10 atoms, 800 eV cutoff): 41 s (968 k-points) and 69 s (1,960 k-points) on 16 vCPUs (AMD EPYC)."]}}